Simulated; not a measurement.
{"formula": "Fe2As3P", "space_group": "Pm", "property": "band gap", "method": {"name": "HSE06, without phonons or spin–orbit coupling, but for the values that name the coupling", "program": "dft", "known_error": "In our tests on eight compounds of Cr, Fe, Co or Ni without moments, HSE06's gap was always wider than the measured one, by 0.5 to 2.3 eV, about as much as it lay above plain r²SCAN's."}, "notes": ["If this gap lies between the filled and the empty d levels of Fe, HSE06 may overstate it, since in pyrite it sets such levels over 1 eV farther apart than GW does (Zhang and Jiang, 2021, Front. Chem. 9, 747972).", "HSE06's band edges were sought on its k-mesh, at points where the ground state's bands lie at or near their edges, and where its own levels pointed to a narrower gap. So a place that symmetry doesn't fix is usually taken from those bands, and is only rough.", "Coordinates of k are in the reciprocal axes of the conventional cell.", "The remaining notes are on the crystal's structure and ground state.", "r²SCAN puts the magnetic metals Cr, Fe and Co too low in energy beside many of their compounds, so one that has been made can seem unstable, most of all where that element is among its competing phases."], "values": {"band_gap_eV": 1.24, "gap_type": "indirect", "valence_top_at": "zone-boundary point k = (0.5, 0.5, −0.5)", "conduction_bottom_at": "near k = (0, 0.28, 0)", "least_direct_gap_eV": 1.79, "least_direct_gap_at": "near k = (0.1, 0.3, −0.35)", "band_gap_with_spin_orbit_eV": 1.23}, "structure": {"cell": {"a": 5.172, "b": 2.836, "c": 5.887, "beta": 90.7}, "sites": [["Fe", "1a", 0, 0, 0], ["Fe", "1b", 0.4813, 0.5, 0.4846], ["As", "1a", 0.165, 0, 0.6317], ["As", "1a", 0.808, 0, 0.3565], ["As", "1b", 0.6578, 0.5, 0.8638], ["P", "1b", 0.3063, 0.5, 0.1313]], "relaxed_in": "r²SCAN", "starting_structure": "a calculated one from the Open Quantum Materials Database"}, "ground_state": {"method": "r²SCAN", "program": "dft", "energy_above_hull_meV_per_atom": 26, "band_gap_eV": 0.46, "magnetic_order": "none"}, "notes_on_the_results": {"notes": ["The gap with spin–orbit coupling is HSE06's, less the 0.01 eV that the coupling takes from the gap in r²SCAN on this structure."]}, "run_times": {"this_property": ["HSE06 single point with band energies (6 atoms, 200 k-points, bands at 9 k-points): 24 s on 16 vCPUs (AMD EPYC).", "r²SCAN+SOC single point with band energies (6 atoms, 168 k-points, with a search for the band edges over many further k-points): 21 s on 16 vCPUs (AMD EPYC).", "Together these used 12 vCPU-minutes.", "Of these, the runs added for a study of the band edges with spin–orbit coupling (methods run: r²SCAN+SOC) used 5.6 vCPU-minutes.", "A calculation may also rest on runs that weren't added for it."]}}